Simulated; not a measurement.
{"formula": "Cu2HgSiS4", "space_group": "Pmn2_1", "property": "barrier to an ion's migration", "of": {"ion": "Cu", "charge": 1, "mechanism": "vacancy", "path": "the easiest"}, "method": {"name": "HSE06 in a supercell, on paths from nudged elastic bands in the learned potential PET-MAD", "program": "The DFT code, with UPET 0.3.1 and ASE 3.30 for the paths", "known_error": "In our tests on 21 barriers of charged defects in insulators, nearly all of them vacancies, HSE06 missed the measured one by 0.16 eV on average and was too low in 17, where r²SCAN missed by 0.13 eV."}, "notes": ["The barrier is the least energy, above the lowest form of one isolated vacancy, at which the hops that were found join into an endless path. The energy to make the vacancy, its binding to other defects, and zero-point motion are left out.", "The supercell has 64 atoms and repeats every 11.8 Å, with the crystal's lattice held. The vacancy is made by removing Cu⁺, against a uniform background charge, so no polaron goes with it. The lattice is r²SCAN's, and HSE06's own could give another barrier. The potential has no notion of charge, so its own energies may be those of another charge.", "The potential's own figures and the size corrections come from structures that the learned potential PET-MAD relaxed and DFT didn't. The potential was trained on r²SCAN, and has no notion of charge.", "Each energy has its own size correction, for the strain between the defect and its periodic copies, which the potential finds in a cell of 256 atoms.", "HSE06 samples the supercell's whole zone with a mesh of 4 k-points.", "The search follows a limited number of forms and hops, and can miss a lower path.", "Fixed settings of the search for hops, unless a run says otherwise: BFGS relaxes the defect's forms to 0.015 eV/Å or for 150 steps, whichever comes first. Each hop is first relaxed halfway along, in up to 5 of the roomiest ways past the atoms in between. Only hops that may bear on a barrier, and a few more, get a band, by one of those ways. Another way gets one only if its middle lies below that band's top, so a lower way can be missed. A band starts with 5 to 9 images between its ends, and has springs of 1 eV/Å² and the improved tangent. FIRE moves it to 0.3 eV/Å or for 25 steps, and then, with its top image climbing and looser limits for the others, to 0.04 eV/Å or for 80 steps. A band that passes a resting place is split there. A top image that hasn't settled is then moved on its own, by BFGS. A hop is given up if its ends relax to other places, if over 0.12 eV/Å is left on its top image, or if an atom jumps over 2.2 Å between images. In a larger cell BFGS relaxes each form and saddle to 0.01 eV/Å or for 110 steps, with a saddle kept from moving along its band. Any band still running 120 minutes into the search is stopped, and so is any relaxation at 180 minutes.", "Fixed settings of DFT's correction of a hop: it takes up to 10 quasi-Newton steps, which start from the potential's force constants and move no atom over 0.2 Å. They end once the next is predicted to change the energy by under 0.02 eV, or 0.06 after the last that is allowed, and that change is added. A saddle whose first forces reach 0.15 eV/Å (rms) is also tested by a step off it, if any step is left. HSE06 takes its own such steps after the semilocal functional's, from that one's geometry and force constants wherever it has settled the cell.", "The values leave out spin–orbit coupling.", "The remaining notes are on the crystal's structure and ground state.", "r²SCAN puts Cu's and Ag's filled d levels too high, so such a compound's gap is typically 0.6 to 1.1 eV too narrow, and can close."], "structure": {"cell": {"a": 7.609, "b": 6.447, "c": 6.266}, "sites": [["Cu", "4b", 0.2489, 0.1734, 0], ["Hg", "2a", 0, 0.3478, 0.4948], ["Si", "2a", 0, 0.6813, 0.0055], ["S", "2a", 0, 0.3576, 0.0893], ["S", "2a", 0, 0.7116, 0.6647], ["S", "4b", 0.2228, 0.8407, 0.1362]], "relaxed_in": "r²SCAN", "starting_structure": "a calculated one from the Materials Project"}, "values": {"barrier_eV": 0.76, "path_crosses_the_crystal": "along c", "hops_calculated_in_DFT": [{"between": "two Cu sites", "length_Å": 3.85, "saddle_above_the_lowest_form_eV": 0.76}], "neighbours_of_the_moving_ion": {"at_the_limiting_saddle": "3 S at 2.15 to 2.48 Å and 1 Si at 2.88 Å", "nearest_other_atom_there": "Hg at 2.94 Å", "nearest_S_there_had_they_not_moved": "1.87 to 2.58 Å", "nearest_S_when_it_is_on_its_lattice_site": "4 at 2.30 Å"}, "size_correction_in_the_barrier_eV": -0.01, "by_the_learned_potential_alone": {"barrier_eV": 0.76, "energies_along_the_limiting_hop_without_size_correction_eV": [0.0, 0.14, 0.43, 0.68, 0.77, 0.64, 0.38, 0.15, 0.0], "limiting_hop_bows_by_Å": 0.7}}, "ground_state": {"method": "r²SCAN", "program": "dft", "energy_above_hull_meV_per_atom": 0, "magnetic_order": "none"}, "notes_on_the_results": {"notes": ["For comparison, r²SCAN by the DFT code puts the limiting saddle 0.76 eV above the same form of the vacancy, with the same correction for the cell's size, where HSE06 has 0.76. r²SCAN's forces were already small for the vacancy and the saddle, which it left as the potential had relaxed them.", "On the vacancy as the potential had relaxed it, HSE06 found forces of 0.25 eV/Å (rms), and took 1 step, which moved atoms by up to 0.04 Å. On the saddle as the potential had relaxed it, HSE06 found forces of 0.24 eV/Å (rms), and took 1 step, which moved atoms by up to 0.10 Å.", "Of 7 candidate hops, the potential has a finished band for each. With no correction for the cell's size, it has the limiting hop's top at 0.77 eV. The lowest hops that this calculation left to the potential are one of 3.79 Å along a, with its top at 0.97 eV; one of 3.82 Å along a, at 0.97 eV; one of 5.25 Å, at 1.00 eV.", "HSE06's barrier was sought only for the easiest path. In the semilocal functional, the easiest path takes 0.76 eV, and joining hops into one network in all three directions takes 0.93 eV, by a calculation that rests partly on structures which only the potential relaxed.", "In the supercell the potential has 0.77 eV for the saddle that limits its own easiest path, and on the same structures, with no atom moved, a second potential, PET-OMat, has 0.78 eV."]}, "run_times": {"this_property": ["HSE06 single point, 6 runs: from 32 s (16 atoms, 36 k-points) to 1.9 min (63 atoms, 4 k-points, charged cell) on 16 vCPUs (AMD EPYC), summing to 9.1 min.", "r²SCAN single point (16 atoms, 36 k-points): 12 s on 4 vCPUs (AMD EPYC).", "r²SCAN single point, 2 runs (63 atoms, 4 k-points, charged cell): 12 to 16 s each on 16 vCPUs (AMD EPYC).", "The learned potential PET-MAD, relaxations and nudged elastic bands for a vacancy's hops, then single points of the smaller cell in PET-OMat (63 atoms, at least 7 paths, minima and saddles relaxed again with 255 atoms): 4.3 min on 16 vCPUs (AMD EPYC).", "The learned potential PET-MAD, finite-difference Hessian to precondition DFT's steps, 2 runs (63 atoms): 41 to 45 s each on 4 vCPUs (AMD EPYC).", "Together these used 3.8 vCPU-hours."]}}